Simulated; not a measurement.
{"material": "amorphous Al₆₄Zn₃₆ oxide", "nominal_atomic_percent": {"Al": 27.59, "O": 56.9, "Zn": 15.52}, "how_its_cells_were_made": "The learned potential PET-MAD-S 1.6 cooled 6 melts of about 101 atoms (starting temperature 2800 to 3400 K) at 62 to 75 K/ps, with its pressure corrected to DFT's, to 45% of their starting temperature, and then to 300 K in a few ps. VASP, in r²SCAN+rVV10 without spin, then relaxed each glass's atoms and volume at 0 K. Springs kept the hot anions from pairing. So fast a quench leaves more disorder than a real glass has, and the composition may really crystallise or unmix.", "cell": "Number 4 of 6. One cell's values scatter about the glass's.", "atoms_in_the_cell": {"Al": 28, "O": 58, "Zn": 16}, "structure": {"method": "A learned potential's quench, last relaxed in r²SCAN+rVV10 by our DFT code.", "cubic_cell_side_angstrom": 10.466, "positions_angstrom": {"Al": [[1.04, 4.71, 9.17], [1.03, 7.21, 4.36], [4.83, 0.86, 5.28], [9.82, 9.28, 9.72], [0.88, 3.26, 3.02], [1.77, 1.86, 5.69], [8.79, 4.61, 7.69], [2.53, 2.25, 8.72], [10.32, 1.78, 8.82], [8.49, 7.25, 5.55], [1.57, 0.46, 0.68], [4.14, 4.84, 9.6], [9.02, 2.23, 1.22], [2.42, 8.81, 2.79], [7.52, 6.68, 2.53], [4.43, 3.69, 6.47], [6.01, 4.12, 3.76], [7.34, 2.53, 5.95], [9.77, 5.27, 1.31], [7.79, 10.17, 4.74], [1.28, 4.52, 5.95], [4.27, 9.74, 0.92], [7.93, 7.14, 9.84], [3.79, 6.19, 4.95], [7.69, 9.66, 1.87], [3.01, 1.07, 2.86], [5.22, 7.73, 9.55], [2.79, 7.0, 7.81]], "O": [[10.32, 2.0, 2.35], [10.21, 3.65, 8.62], [0.96, 3.14, 4.76], [0.81, 9.53, 0.05], [5.17, 2.82, 2.91], [6.67, 0.72, 8.47], [1.55, 10.44, 2.47], [5.97, 10.19, 1.18], [3.59, 5.3, 0.92], [4.81, 4.72, 5.0], [3.95, 9.96, 2.94], [5.53, 2.34, 5.97], [2.44, 2.73, 2.42], [7.98, 6.0, 6.67], [7.81, 1.1, 1.74], [3.24, 1.35, 4.68], [8.63, 3.92, 1.11], [3.92, 7.03, 6.47], [3.34, 8.2, 1.32], [8.17, 1.02, 5.82], [5.38, 3.69, 10.33], [3.33, 0.79, 0.91], [7.79, 8.83, 5.88], [4.45, 9.27, 9.65], [8.31, 9.2, 0.23], [4.41, 7.13, 3.65], [3.86, 6.61, 9.15], [6.87, 8.28, 2.67], [5.02, 4.6, 7.88], [8.61, 6.6, 1.13], [8.39, 6.43, 4.01], [1.17, 7.44, 2.62], [7.94, 5.41, 9.19], [2.01, 5.8, 4.92], [1.34, 1.61, 7.49], [0.72, 0.46, 5.29], [7.62, 3.28, 7.49], [9.48, 7.71, 8.98], [9.08, 1.59, 10.06], [1.84, 8.49, 7.55], [2.62, 3.93, 9.29], [6.13, 0.18, 4.23], [4.16, 1.89, 8.33], [1.45, 5.8, 7.78], [6.37, 5.32, 2.51], [8.78, 9.84, 3.34], [6.66, 7.76, 8.55], [10.25, 7.49, 5.6], [0.65, 5.52, 0.19], [2.16, 8.56, 4.54], [10.01, 4.64, 6.26], [0.01, 4.79, 2.87], [2.69, 3.49, 6.48], [1.3, 1.72, 9.94], [7.5, 3.56, 4.53], [4.58, 10.06, 6.44], [9.77, 10.42, 8.26], [6.11, 6.85, 0.34]], "Zn": [[3.2, 8.92, 6.02], [6.99, 4.66, 0.36], [6.38, 6.01, 7.67], [0.09, 7.28, 7.5], [4.82, 0.06, 8.29], [6.03, 2.7, 8.66], [10.41, 0.36, 3.56], [0.73, 10.03, 6.94], [4.79, 6.56, 1.82], [3.98, 3.5, 1.51], [6.04, 1.27, 2.41], [2.05, 6.59, 1.09], [7.94, 10.17, 7.4], [7.35, 0.52, 10.19], [5.33, 8.82, 3.69], [9.14, 4.66, 4.47]]}}, "density": {"method": "The volume that VASP's r²SCAN+rVV10 gave after the learned potential's quench.", "known_error": "It was 4% from the measured density (root mean square) in 45 oxide glasses and dense films.", "g_per_cm3": 3.95}, "thermal_conductivity": {"method": "Calculated by the harmonic theory of Allen and Feldman, in r²SCAN+rVV10 without spin, by our plane-wave PAW DFT code. That relaxed the cell's atoms again at its volume, to 0.003 eV/Å, and found its force constants by perturbation theory, at 500 eV and Γ. They were interpolated to 4×4×4 wavevectors, with the long-ranged forces of the Born charges. A mode's diffusivity sums its couplings to the others by the heat flux, and we gave that sum's delta function a Gaussian's standard deviation of 1.3 meV, which is four spacings of the lower half of the modes. The modes have Bose–Einstein statistics, and the structure is frozen at every temperature. Anharmonicity, the long free paths of sound waves, any electrons' heat and a film's interfaces are left out.", "known_error": "It usually reads low, and it failed its check on films. For about 55 bulk oxide glasses at room temperature, it gave a median 0.8 of the measured value, and 0.65 to 1.1 for eight in ten. About a quarter of those were measured as diffusivities, which we multiplied by our own heat capacities. For 19 oxide and nitride films the median was 0.8 too, but that range was 0.5 to 1.6, and it predicted the changes between one laboratory's films no better than assuming none. In–Zn and In–Ga–Zn oxides read 0.45 to 0.75, and no oxide of Hf or Zr could be checked. Other temperatures are nearly unchecked, and the cold values can be much lower still, as Si₃N₄'s was at 100 K.", "at_300_k_w_per_m_k": 1.06, "along_x_y_and_z_at_300_k_w_per_m_k": [1.09, 1.06, 1.02], "by_temperature_w_per_m_k": {"100 K": 0.474, "150 K": 0.692, "200 K": 0.853, "250 K": 0.971, "300 K": 1.06, "400 K": 1.17, "500 K": 1.23, "600 K": 1.27}}, "dielectric_response": {"method": "Perturbation theory in r²SCAN+rVV10 by our DFT code, on a shifted 2×2×2 mesh, with the ions' part from the harmonic modes at Γ. One soft mode can dominate that part in a cell.", "known_error": "These weren't themselves checked against measurements. In 356 oxide cells both constants were a median 2% above those of a method in VASP, whose static constant erred by about 25% against measured oxides. That one was 1.6 to 1.8 times too high for five of nine films with much La or Zr, and only 0.4 to 0.6 of the four highest measured constants, those of Nb₂O₅, SrTa₂O₆, LaLuO₃ and a bismuth borate.", "electronic_dielectric_constant": 3.14, "static_dielectric_constant": 9.39, "mean_born_charges_e": {"Al": 2.74, "O": -1.89, "Zn": 2.06}}, "run_times": ["r²SCAN+rVV10 relaxation, perturbation theory with a field and Allen–Feldman sums in our DFT code (102 atoms): 409 s on 16 vCPUs (AMD EPYC)."]}